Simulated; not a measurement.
{"formula": "IOCl", "space_group": "P2_1/c", "property": "relaxed structure and formation energy", "method": {"name": "r²SCAN+rVV10", "program": "dft", "known_error": "On crystals of molecules or chains in our tests, it missed measured formation enthalpies by 0.07 eV per atom and volumes by 3% on average. Its competing phases and elements may have used any of our builds. Put on one zero, their energies agreed within 0.13 meV per atom in nine of ten, but about one magnetic run in fifty ended in another state."}, "notes": ["A learned potential took the relaxation's first steps, and DFT finished it. No distortion of lower symmetry was looked for, except any that an order of spins or orbitals brings, so the crystal may be unstable against one.", "The values with spin–orbit coupling rest on a further run, with no atom moved. All the others leave it out.", "The hull is built from a list of measured and predicted phases of these elements, in the same method. Most of those were relaxed by a learned potential and then loosely by DFT, which in a few left the potential's cell as it was.", "The formation energy is relative to solid I₂, Cl₂ molecules and O₂ molecules.", "The gap of a halide in r²SCAN+rVV10 is typically 25 to 35% too narrow, by our tests.", "With spin–orbit coupling a gap in r²SCAN+rVV10 is usually too narrow, so it needn't be nearer the real one than the gap without."], "values": {"formation_energy_eV_per_atom": -0.217, "energy_above_hull_meV_per_atom": 80, "cohesive_energy_eV_per_atom": 2.09, "band_gap_eV": 1.69, "gap_is_direct": false, "least_direct_gap_eV": 1.84, "density_g_per_cm3": 4.1, "volume_Å3_per_atom": 24.08, "magnetic_order": "none", "formation_energy_with_spin_orbit_eV_per_atom": -0.218, "band_gap_with_spin_orbit_eV": 1.5, "least_direct_gap_with_spin_orbit_eV": 1.77, "dimensions_of_bonding": 1, "is_polar": false, "nearest_neighbours_Å": {"I–O": 1.91, "I–Cl": 2.51}, "neighbours": {"I": "2 O at 1.91 and 2.13 Å (94° apart) and 1 Cl at 2.51 Å", "Cl": "1 I at 2.51 Å", "O": "2 I at 1.91 and 2.13 Å (127° apart)"}, "lowest_mixture_of_other_formulas": [{"formula": "I2O5", "space_group": "P2_1/c", "share_of_atoms": 0.467, "formation_energy_eV_per_atom": -0.289, "structure_is_from": "the Materials Project"}, {"formula": "ICl", "space_group": "P2_1/c", "share_of_atoms": 0.267, "formation_energy_eV_per_atom": -0.251, "structure_is_from": "the Materials Project"}, {"formula": "ICl3", "space_group": "P-1", "share_of_atoms": 0.267, "formation_energy_eV_per_atom": -0.355, "structure_is_from": "the Materials Project"}], "energy_above_that_mixture_meV_per_atom": 80}, "structure": {"cell": {"a": 7.796, "b": 4.781, "c": 8.702, "beta": 116.99}, "sites": [["I", "4e", 0.1899, 0.0976, 0.3644], ["Cl", "4e", 0.3904, 0.7414, 0.5838], ["O", "4e", 0.0361, 0.1042, 0.6682]], "relaxed_in": "r²SCAN+rVV10", "before_relaxation": {"source": "a calculated one from the Alexandria database", "space_group": "P2_1/c", "cell": {"a": 7.843, "b": 4.856, "c": 10.11, "beta": 119.61}, "sites": [["I", "4e", 0.1909, 0.0645, 0.359], ["Cl", "4e", 0.401, 0.7376, 0.5762], ["O", "4e", 0.0409, 0.1418, 0.6781]]}}, "notes_on_the_results": {"notes": ["Through its 1 Cl and 2 O, I shares corners with 2 I (I–O–I 127°).", "The strongest bonds, judged by their lengths, form chains, and the shortest contact between those is O–O at 2.90 Å.", "Another structure of this formula, one from the Materials Project in space group R-3, lies 16 meV per atom above the crystal.", "No moments survive from a start with parallel spins.", "The band gap is indirect, from a point near k = (0.37, 0.45, −0.3) to the zone-boundary point k = (0.5, 0, 0). The least direct gap lies at a point near k = (0.5, 0.21, 0). Here k is in the reciprocal axes of the conventional cell."]}, "run_times": {"relaxation_and_ground_state": ["The learned potential PET-MAD, first guess at the structure, which DFT may not use (12 atoms): 16 s on 4 vCPUs (Intel Xeon).", "r²SCAN+rVV10 single point, 2 runs (12 atoms): 8 s (24 k-points) and 19 s (36 k-points, spin-polarised) on 4 vCPUs (Intel Xeon).", "r²SCAN+rVV10 relaxation, 3 runs (12 atoms): from 7 s (36 k-points, 2 steps) to 20 s (36 k-points, 14 steps) on 16 vCPUs (Intel Xeon), summing to 40 s.", "r²SCAN+rVV10 single point with band energies, 2 runs (12 atoms, 36 k-points): 9 s (bands at 38 k-points) and 18 s (bands at 93 k-points) on 16 vCPUs (Intel Xeon).", "r²SCAN+rVV10 single point with band energies (12 atoms, 36 k-points, bands at 15 k-points): 17 s on 4 vCPUs (Intel Xeon).", "r²SCAN+rVV10+SOC single point with band energies, 2 runs (12 atoms, 24 k-points): 12 s (bands at 15 k-points) and 14 s (with a search for the band edges over many further k-points) on 16 vCPUs (Intel Xeon).", "Together these used 29 vCPU-minutes."]}}